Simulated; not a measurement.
{"formula": "VP3O9", "space_group": "Cc", "property": "effective masses", "method": {"name": "r²SCAN+U without spin–orbit coupling or phonons, as the bare bands' conductivity masses, averaged over each edge's carriers at 300 K", "program": "The DFT code and BoltzTraP2 26.3.1"}, "notes": ["A carrier's mass is the harmonic mean over directions.", "The distance to the next band is the least at one k-point, among the states within 0.1 eV of the edge.", "A density-of-states mass is that of one band with both spins which would hold as many carriers.", "The moments are held in their order, which a real crystal may have lost at 300 K. Another order, even of nearly the same energy, can halve or double a heavy mass.", "Values are capped at 50 mₑ. A heavier mass is only rough, and the interpolation's noise can make it far too light.", "These masses can depend strongly on the U, and with the same U two codes differed by a quarter in one of our tests. Real carriers in such a crystal may hop as small polarons, which are left out.", "Coordinates of k are in the reciprocal axes of the conventional cell.", "The remaining notes are on the crystal's structure and ground state.", "A crystal with this formula and space group has been made, but this one began from another, predicted structure, and needn't have the same arrangement of atoms.", "In our tests on oxides, the gap in r²SCAN with a U missed measured ones by 0.5 eV on average, and was about as often too wide as too narrow.", "r²SCAN+U can choose the wrong magnetic order, or give one to a crystal that really has none."], "caution": "Some of these results are doubtful; see the notes after them.", "structure": {"cell": {"a": 13.231, "b": 6.462, "c": 9.469, "beta": 126.93}, "sites": [["V", "4a", 0, 0.238, 0], ["P", "4a", 0.1379, 0.102, 0.824], ["P", "4a", 0.2428, 0.4446, 0.7348], ["P", "4a", 0.3607, 0.0849, 0.6757], ["O", "4a", 0.0298, 0.1172, 0.8333], ["O", "4a", 0.1221, 0.0411, 0.1887], ["O", "4a", 0.1528, 0.4101, 0.0911], ["O", "4a", 0.1664, 0.3259, 0.7893], ["O", "4a", 0.2665, 0.0565, 0.0107], ["O", "4a", 0.2736, 0.2766, 0.6431], ["O", "4a", 0.3594, 0.4699, 0.399], ["O", "4a", 0.3957, 0.029, 0.3367], ["O", "4a", 0.4645, 0.1536, 0.6678]], "relaxed_in": "r²SCAN+U (U = 1 eV on V)", "starting_structure": "a calculated one from the Open Quantum Materials Database"}, "values": {"electron_mass_mₑ": 22, "electron_masses_by_direction_mₑ": {"along c": 11, "along b": 30, "normal to the bc plane": "over 50"}, "electron_density_of_states_mass_mₑ": 11, "effective_density_of_conduction_states_at_300_K_per_cm3": 8.7e+20, "conduction_bottom_at": "zone-boundary point k = (1, 0, 0)", "distance_to_the_next_conduction_band_of_its_spin_eV": 0.0, "distance_to_the_conduction_bottom_of_the_other_spin_eV": 1.24, "hole_mass_mₑ": 12, "hole_masses_by_direction_mₑ": {"at 5° from the normal to the bc plane": 4.8, "at 5° from c": 37, "along b": "over 50"}, "hole_density_of_states_mass_mₑ": 11, "effective_density_of_valence_states_at_300_K_per_cm3": 8.7e+20, "valence_top_at": "near k = (0.73, 0, −0.7)", "distance_to_the_next_valence_band_of_its_spin_eV": 0.0, "distance_to_the_valence_top_of_the_other_spin_eV": 1.92}, "ground_state": {"method": "r²SCAN+U", "program": "dft", "energy_above_hull_meV_per_atom": 7, "magnetic_order": "ferromagnetic", "kind_of_order_is_decided_in_this_method": false}, "notes_on_the_results": {"notes": ["Electrons, whose edge lies at the zone-boundary point k = (1, 0, 0): 10.7 mₑ along c, 30.0 along b and 85 normal to the bc plane, with a harmonic mean of 21.6. Their density-of-states mass, that of one band with both spins which would hold as many carriers as all their valleys do, is 10.6 mₑ. At the edge's own wavevector, the next band of its spin lies 0.15 eV higher. Among the states within 0.1 eV of the edge, that vertical distance falls to zero. The other spin's edge lies about 1.24 eV higher.", "The valence band comes within 0.02 eV of its top at the zone-boundary point k = (1, 0, 0) too.", "Holes, whose edge lies at a point near k = (0.73, 0, −0.7): 4.82 mₑ at 5° from the normal to the bc plane, 37.1 at 5° from c and 72 along b, with a harmonic mean of 12.1. Their band comes within 0.02 eV of that edge at the zone-boundary point k = (1, 0, 0), where the gap counts as direct. Their density-of-states mass, that of one band with both spins which would hold as many carriers as all their valleys do, is 10.6 mₑ. At the edge's own wavevector, the next band of its spin lies 0.17 eV lower. Among the states within 0.1 eV of the edge, that vertical distance falls to zero. The other spin's edge lies about 1.92 eV lower.", "The gap of these bands, 1.71 eV, is well under HSE06's, 3.41, but HSE06 can overstate the gaps of such compounds, so either may be the nearer.", "The remaining notes are on the crystal's structure and ground state.", "The crystal lies 7 meV per atom above another structure of this formula, a measured one (COD 1530419) in space group Cc too but with its atoms arranged differently.", "The magnetic order is undecided, since the lowest states are too close to rank with confidence.", "The gap depends on the order: in r²SCAN+U and on the same k-points, another state, with opposed spins and no net moment, has a gap that is 0.08 eV wider."], "on_the_method": {"known_error": "We have no test on magnets or on bands as narrow as its electrons' and holes', whose masses depend strongly on the functional and the U, and whose real carriers often hop as small polarons."}}, "run_times": {"this_property": ["r²SCAN+U single point with band energies, 6 runs (26 atoms, 144 k-points, spin-polarised): from 26 s (bands at 1 k-point) to 2.7 min (bands at 320 k-points) on 16 vCPUs (AMD EPYC), summing to 10 min.", "BoltzTraP2, band interpolation and Boltzmann transport (26 atoms, 6 bands, 436 irreducible k-points): 5 s on 4 vCPUs (AMD EPYC).", "Together these used 2.7 vCPU-hours."]}}